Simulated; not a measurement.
{"material": "amorphous SiO₂/largely crystalline HfO₂ with an oxide layer of P", "family": "dipole layers between amorphous silica and largely crystalline hafnia", "design": {"dopant": "P", "codopant": null, "share": 50}, "added_cations_1e14_per_cm2": {"P": 7.26}, "method": "Learned potentials made this structure. NEP89 quenched the two films, and PET-MAD relaxed them, and then, with every mass set to 25 u, melted the middle of the stack at 5000 K, held it at 3200 K for 4.5 ps, cooled it to 1400 K in 9 ps and then to 100 K, and relaxed it. r²SCAN at 500 eV (PAW, Γ point, dipole correction) then relaxed it for up to 12 steps, towards 0.12 eV/Å. Atoms tagged 0 stayed where the potentials put them, and those tagged 2 moved as one body. The undoped stacks' and crystalline oxides' values were calculated beforehand in the DFT code, with the same PAW files. A threshold shift is the vacuum step of a blank, which is the same stack with a layer of HfO₂, less this stack's. In trials with P alone, no chain of bonds joined the silica to the hafnia in 3 of 16 cells. The shift of such a cell is that of two separate faces with the oxide between them, and not of a bonded gate stack.", "check_against_measurements": "This method missed its check: for six elements, differences between mean shifts were 0.32 V off, where 0.25 was allowed and predicting no change gives 0.44. That supports a large change's direction, and not its size. The other quantities are unchecked. No measured shift was compared for P.", "limits": "There is no silicon channel, gate metal or fixed charge, and the layer was put at the interface by hand. The potentials have no explicit long-range electrostatics. PET-MAD's energies favour large dipoles more than r²SCAN's do, so it probably exaggerates differences between layers. The slab's free faces can set its gap. The melt's height is fixed by an assumed volume for each oxide, which the added thickness mostly repeats.", "note": "This is one small glass. Its step scatters from glass to glass by 0.6 to 1.2 V, depending on the layer, so only the mean of many is a prediction. A state's shares are as the DFT code divides it among the atoms, and another division would give other shares.", "zero_of_the_shifts": "The blank only adds HfO₂ to HfO₂, which should shift nothing, yet its vacuum step lies 0.26 ± 0.05 V from that of the stack with no layer, for an unknown cause. So the zero of these shifts is unsure by about that much, and those from the blank were mostly more negative than the measured ones.", "threshold_shift_of_all_cells_V": {"mean": -0.386, "standard_error": 0.126, "cells": 123, "mean_from_the_stack_with_no_layer": -0.117}, "r2SCAN": {"vacuum_step_hafnia_less_silica_eV": -1.872, "slab_gap_eV": 1.331, "highest_filled_state_shares": {"Si": 0.07, "O": 0.93, "Hf": 0.0, "P": 0.0}, "lowest_empty_state_shares": {"Si": 0.0, "O": 0.4, "Hf": 0.6, "P": 0.0}, "threshold_shift_V": 1.251, "largest_force_left_eV_per_angstrom": 0.081, "dopants": {"P": {"effective_coordination_number": 3.85, "oxygen_bond_angstrom": 1.537, "share_of_its_oxygens_on_Si": 0.29, "share_of_its_oxygens_on_Hf": 0.46}}, "Si_O_Si_bridges": 43, "oxygens_on_one_Si": 10, "O_O_bonds": 0}, "structure_from_the_learned_potentials": {"cell_angstrom": [10.5, 10.5, 31.0], "elements": "Si O O Si Si O O O O Si O O O Si O Si O Si O O O O Si O Si Si Si Si O O Si O O O Si Si Si Si O O O O Si O O O Si O O O O O O O O Si O O O O O O O O O Si O Si O Si O Si O O O Hf O O Hf O Hf Hf Hf O O Hf Hf O Hf O O O Hf O Hf O O O O O Hf Hf O O Hf O Hf O O O O O O Hf Hf O O Hf O O O O O Hf O Hf O O O Hf O Hf O O O Hf Hf O O Hf O O O O O O O P O O O O O O O O O O P P O O P P O O P P O O O P", "tags": "0111101011101010110111000111001100110100100001010011111111011110001000012122112121212112222112111121222122111121111221221211222222122112121121211111111111111111111111111111", "positions_angstrom": [[6.169, 8.598, 8.74], [1.791, 9.229, 11.931], [10.256, 3.166, 9.911], [0.217, 9.205, 11.77], [8.778, 0.687, 11.728], [3.147, 6.063, 6.981], [9.483, 5.079, 11.784], [7.966, 6.501, 6.238], [5.362, 8.129, 10.064], [7.931, 5.564, 11.599], [5.912, 0.231, 18.036], [3.481, 0.656, 8.401], [8.736, 0.949, 10.128], [1.668, 5.991, 7.671], [5.291, 6.264, 11.88], [1.436, 3.488, 6.372], [2.813, 9.98, 14.327], [3.059, 9.91, 12.79], [7.749, 8.847, 8.932], [7.344, 5.459, 13.114], [5.255, 1.186, 10.415], [1.653, 4.933, 10.947], [9.06, 3.06, 6.718], [9.16, 4.525, 7.362], [2.323, 1.757, 8.588], [1.179, 3.413, 10.694], [5.265, 4.81, 11.088], [2.739, 5.923, 10.308], [2.502, 4.258, 5.359], [5.231, 5.897, 5.581], [8.806, 7.836, 9.697], [8.316, 2.048, 12.466], [0.892, 1.212, 9.11], [1.892, 6.64, 9.151], [4.589, 7.695, 11.429], [8.382, 2.649, 13.942], [6.396, 6.218, 6.725], [10.406, 4.38, 12.92], [6.425, 4.864, 7.662], [9.197, 1.808, 7.751], [5.22, 6.775, 14.431], [5.918, 7.503, 7.581], [6.14, 3.351, 7.085], [2.119, 2.193, 7.036], [5.834, 2.175, 8.155], [2.489, 2.799, 9.863], [3.899, 4.96, 6.008], [4.403, 9.0, 12.348], [10.445, 3.09, 5.777], [4.702, 3.563, 6.336], [0.871, 5.385, 13.806], [3.311, 0.935, 12.1], [3.08, 7.149, 11.248], [7.397, 7.886, 13.614], [6.866, 4.635, 10.74], [4.664, 1.755, 11.811], [4.748, 3.406, 11.791], [10.304, 0.272, 12.001], [7.493, 2.953, 6.203], [5.671, 1.323, 13.109], [8.041, 7.015, 10.882], [10.079, 8.637, 10.355], [0.742, 3.137, 12.269], [9.209, 6.753, 8.569], [0.376, 6.528, 6.75], [5.028, 0.92, 8.819], [9.812, 8.378, 12.912], [9.854, 1.72, 9.233], [5.696, 10.062, 8.319], [9.309, 6.097, 7.12], [1.32, 4.409, 7.732], [6.837, 6.484, 14.262], [7.411, 10.204, 23.823], [7.496, 8.677, 19.869], [2.157, 2.468, 25.589], [5.661, 3.84, 24.114], [4.931, 4.997, 16.09], [8.257, 5.358, 18.185], [3.913, 6.423, 25.216], [0.084, 0.505, 16.598], [2.161, 3.838, 24.116], [5.701, 9.781, 20.02], [9.16, 9.09, 24.116], [7.166, 0.615, 20.529], [5.664, 5.278, 25.64], [7.51, 2.332, 21.507], [0.366, 7.528, 21.58], [7.41, 7.678, 23.632], [0.413, 6.425, 25.216], [0.408, 7.677, 23.632], [9.161, 7.72, 25.59], [5.813, 8.978, 21.924], [2.397, 9.877, 20.304], [5.663, 0.028, 25.639], [1.073, 3.937, 17.563], [4.217, 0.511, 20.664], [0.392, 8.974, 20.179], [9.18, 3.708, 21.938], [2.158, 7.718, 25.592], [1.822, 1.197, 20.975], [2.16, 9.089, 24.118], [7.413, 6.425, 25.216], [3.906, 7.677, 23.633], [3.696, 5.5, 20.279], [0.411, 1.176, 25.214], [0.411, 10.203, 23.826], [0.449, 2.613, 21.428], [5.759, 6.38, 21.569], [2.206, 8.88, 22.02], [3.965, 8.511, 19.991], [0.407, 2.426, 23.63], [9.077, 8.888, 22.031], [9.68, 2.851, 16.978], [8.939, 4.75, 19.885], [7.316, 7.505, 21.563], [9.161, 0.028, 25.64], [3.904, 2.426, 23.63], [6.703, 4.712, 17.105], [0.413, 4.954, 23.827], [2.162, 0.027, 25.64], [2.177, 3.52, 22.008], [5.658, 2.47, 25.585], [1.606, 2.018, 17.894], [3.833, 7.102, 21.491], [2.164, 5.277, 25.641], [3.911, 1.176, 25.214], [9.158, 2.47, 25.586], [3.911, 4.953, 23.826], [5.659, 7.719, 25.588], [9.161, 3.84, 24.114], [7.561, 3.401, 19.902], [7.412, 1.176, 25.213], [3.91, 10.202, 23.826], [9.426, 1.19, 21.515], [4.112, 7.358, 16.686], [5.66, 9.09, 24.115], [3.79, 2.34, 21.457], [7.406, 2.429, 23.629], [5.632, 3.055, 21.967], [9.078, 10.083, 20.375], [9.162, 5.278, 25.64], [9.118, 6.438, 21.045], [7.412, 4.955, 23.824], [2.842, 4.637, 18.128], [4.032, 3.125, 19.638], [0.819, 5.719, 16.399], [10.204, 0.727, 18.988], [9.383, 1.49, 16.412], [9.076, 1.543, 14.928], [5.383, 4.974, 18.597], [6.114, 0.837, 15.57], [8.142, 0.793, 17.107], [1.874, 10.101, 18.276], [2.931, 5.939, 14.89], [6.495, 2.64, 17.265], [4.359, 2.611, 14.908], [7.378, 5.94, 15.661], [8.708, 9.588, 14.86], [1.592, 5.191, 15.177], [0.878, 0.691, 18.002], [1.75, 3.718, 15.567], [7.918, 9.933, 12.374], [6.566, 1.15, 17.06], [5.599, 1.984, 14.515], [1.9, 6.414, 21.576], [0.215, 3.824, 19.588], [8.49, 8.979, 13.557], [4.018, 4.582, 19.14], [6.888, 2.953, 14.526], [4.131, 5.125, 9.93], [9.375, 3.875, 14.068], [4.326, 6.335, 15.669]]}, "structure_after_r2SCAN": {"cell_angstrom": [10.5, 10.5, 31.0], "elements": "Si O O Si Si O O O O Si O O O Si O Si O Si O O O O Si O Si Si Si Si O O Si O O O Si Si Si Si O O O O Si O O O Si O O O O O O O O Si O O O O O O O O O Si O Si O Si O Si O O O Hf O O Hf O Hf Hf Hf O O Hf Hf O Hf O O O Hf O Hf O O O O O Hf Hf O O Hf O Hf O O O O O O Hf Hf O O Hf O O O O O Hf O Hf O O O Hf O Hf O O O Hf Hf O O Hf O O O O O O O P O O O O O O O O O O P P O O P P O O P P O O O P", "tags": "0111101011101010110111000111001100110100100001010011111111011110001000012122112121212112222112111121222122111121111221221211222222122112121121211111111111111111111111111111", "positions_angstrom": [[6.169, 8.598, 8.74], [1.89, 9.325, 11.74], [10.267, 3.17, 9.91], [0.316, 9.286, 11.676], [8.867, 0.773, 11.734], [3.147, 6.063, 6.981], [9.552, 5.153, 11.773], [7.966, 6.501, 6.238], [5.374, 8.111, 10.059], [7.994, 5.636, 11.605], [6.106, 0.474, 18.078], [3.481, 0.656, 8.401], [8.723, 0.979, 10.135], [1.668, 5.991, 7.671], [5.303, 6.293, 11.918], [1.436, 3.488, 6.372], [2.708, 9.913, 14.287], [3.069, 9.939, 12.802], [7.749, 8.847, 8.932], [7.434, 5.574, 13.129], [5.277, 1.196, 10.412], [1.683, 4.94, 10.924], [9.06, 3.06, 6.718], [9.16, 4.525, 7.362], [2.323, 1.757, 8.588], [1.199, 3.421, 10.679], [5.308, 4.857, 11.104], [2.769, 5.941, 10.301], [2.502, 4.258, 5.359], [5.231, 5.897, 5.581], [8.835, 7.87, 9.68], [8.46, 2.162, 12.45], [0.892, 1.212, 9.11], [1.892, 6.64, 9.151], [4.6, 7.724, 11.444], [8.512, 2.767, 13.92], [6.396, 6.218, 6.725], [10.509, 4.467, 12.889], [6.425, 4.864, 7.662], [9.197, 1.808, 7.751], [5.394, 6.936, 14.474], [5.918, 7.503, 7.581], [6.14, 3.351, 7.085], [2.119, 2.193, 7.036], [5.834, 2.175, 8.155], [2.503, 2.802, 9.851], [3.899, 4.96, 6.008], [4.438, 9.04, 12.333], [10.445, 3.09, 5.777], [4.702, 3.563, 6.336], [1.038, 5.458, 13.725], [3.38, 0.993, 12.157], [3.096, 7.152, 11.262], [7.586, 8.003, 13.663], [6.918, 4.702, 10.768], [4.723, 1.783, 11.82], [4.819, 3.435, 11.785], [10.403, 0.357, 11.914], [7.493, 2.953, 6.203], [5.779, 1.39, 13.111], [8.092, 7.085, 10.899], [10.111, 8.695, 10.296], [0.782, 3.174, 12.263], [9.209, 6.753, 8.569], [0.376, 6.528, 6.75], [5.028, 0.92, 8.819], [9.953, 8.483, 12.87], [9.854, 1.72, 9.233], [5.696, 10.062, 8.319], [9.309, 6.097, 7.12], [1.32, 4.409, 7.732], [7.0, 6.616, 14.285], [7.623, 10.545, 23.888], [7.696, 9.027, 19.95], [2.369, 2.81, 25.654], [5.873, 4.181, 24.179], [5.155, 5.075, 16.034], [8.505, 5.574, 18.181], [4.125, 6.765, 25.282], [0.284, 0.716, 16.604], [2.372, 4.18, 24.181], [5.911, 10.155, 20.082], [9.372, 9.431, 24.181], [7.378, 0.97, 20.607], [5.875, 5.62, 25.705], [7.724, 2.685, 21.572], [0.584, 7.857, 21.644], [7.621, 8.019, 23.697], [0.625, 6.766, 25.282], [0.62, 8.018, 23.697], [9.372, 8.061, 25.655], [6.009, 9.314, 21.997], [2.602, 10.255, 20.351], [5.874, 0.37, 25.704], [1.194, 4.196, 17.53], [4.439, 0.92, 20.705], [0.615, 9.321, 20.276], [9.393, 4.056, 21.999], [2.37, 8.06, 25.657], [2.031, 1.577, 21.005], [2.372, 9.43, 24.183], [7.624, 6.766, 25.281], [4.117, 8.018, 23.698], [3.814, 6.191, 20.004], [0.623, 1.517, 25.279], [0.622, 10.544, 23.891], [0.663, 2.977, 21.475], [5.937, 6.721, 21.597], [2.438, 9.239, 22.072], [4.18, 8.94, 20.037], [0.619, 2.768, 23.695], [9.286, 9.222, 22.097], [9.822, 3.042, 16.94], [9.136, 5.082, 19.922], [7.511, 7.844, 21.623], [9.372, 0.369, 25.705], [4.116, 2.768, 23.696], [6.902, 4.906, 17.128], [0.624, 5.295, 23.892], [2.373, 0.369, 25.705], [2.372, 3.884, 22.088], [5.87, 2.811, 25.65], [1.767, 2.291, 17.887], [4.037, 7.507, 21.515], [2.375, 5.618, 25.706], [4.123, 1.517, 25.28], [9.37, 2.811, 25.651], [4.123, 5.294, 23.891], [5.87, 8.061, 25.653], [9.373, 4.182, 24.179], [7.73, 3.764, 19.98], [7.623, 1.518, 25.278], [4.122, 10.544, 23.891], [9.65, 1.541, 21.545], [4.181, 7.345, 16.706], [5.872, 9.432, 24.18], [4.002, 2.728, 21.525], [7.618, 2.77, 23.694], [5.85, 3.414, 22.05], [9.291, 10.42, 20.438], [9.374, 5.62, 25.705], [9.319, 6.78, 21.086], [7.624, 5.297, 23.889], [2.98, 4.9, 18.068], [4.144, 3.691, 19.822], [0.99, 5.901, 16.286], [10.383, 0.992, 18.988], [9.557, 1.666, 16.39], [9.218, 1.663, 14.912], [5.546, 5.274, 18.55], [6.29, 0.978, 15.594], [8.332, 0.957, 17.11], [2.073, 10.393, 18.322], [3.137, 5.959, 14.802], [6.725, 2.833, 17.249], [4.493, 2.696, 14.918], [7.58, 6.086, 15.677], [8.954, 9.665, 14.902], [1.758, 5.295, 15.098], [1.062, 0.957, 18.006], [1.87, 3.836, 15.553], [8.046, 10.059, 12.475], [6.766, 1.339, 17.052], [5.728, 2.084, 14.497], [2.135, 6.755, 21.708], [0.39, 4.124, 19.602], [8.686, 9.086, 13.596], [4.135, 5.049, 19.087], [7.01, 3.056, 14.481], [4.175, 5.156, 9.934], [9.49, 4.007, 14.071], [4.48, 6.395, 15.643]]}, "run_times": ["melt and quench of 2 cells with the learned potential PET-MAD, 64 runs (172 atoms): 2,562 to 6,478 s each on 4 vCPUs (AMD EPYC, Intel Xeon).", "r²SCAN relaxation, 127 runs (172 atoms): 106 to 929 s each on 16 vCPUs (AMD EPYC, Intel Xeon).", "HSE06 single point, 4 runs (172 atoms): 365 to 768 s each on 16 vCPUs (AMD EPYC, Intel Xeon)."]}